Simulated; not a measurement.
{"formula": "K3HoBi2Se6", "space_group": "C2/m", "property": "relaxed structure and formation energy", "method": {"name": "r²SCAN+rVV10", "program": "Our DFT code, and our DFT code for spin–orbit coupling"}, "notes": ["A learned potential took the relaxation's first steps, and DFT finished it. No distortion of lower symmetry was looked for, except any that an order of spins or orbitals brings, so the crystal may be unstable against one.", "The values with spin–orbit coupling rest on a further run, with no atom moved. All the others leave it out. In our tests on four compounds of Pb, formation energies lay 0.12 eV per atom below measured enthalpies on average without the coupling, and 0.03 below with it.", "The hull is built from a list of measured and predicted phases of these elements, in the same method. Most of those were relaxed by a learned potential and then loosely by DFT, which in a few left the potential's cell as it was.", "A label such as K1 counts that element's sites, in the structure's order.", "Our list of phases has no other structure of this formula, so none was compared.", "Ho is calculated as trivalent, with its 4f electrons held in the core, so their moment and levels are left out. Its PAW file is pslibrary's, regenerated with an added f projector that was set by agreement with VASP.", "Without spin–orbit coupling, the gap in r²SCAN+rVV10 of a compound of Pb, Bi or Po can be far wider than the real one, as it is in PbTe and Bi₂Te₃.", "With spin–orbit coupling a gap in r²SCAN+rVV10 is usually too narrow, so it needn't be nearer the real one than the gap without."], "values": {"formation_energy_eV_per_atom": -1.302, "energy_above_hull_meV_per_atom": 0, "band_gap_eV": 2.19, "gap_is_direct": false, "least_direct_gap_eV": 2.27, "density_g_per_cm3": 5.53, "volume_Å3_per_atom": 29.37, "magnetic_order_without_4f_moments": "none", "formation_energy_with_spin_orbit_eV_per_atom": -1.249, "band_gap_with_spin_orbit_eV": 1.6, "least_direct_gap_with_spin_orbit_eV": 1.69, "dimensions_of_bonding": 3, "is_polar": false, "nearest_neighbours_Å": {"Ho–Se": 2.87, "Bi–Se": 2.95, "K–Se": 3.26}, "neighbours": {"K1": "6 Se (4 at 3.26 and 2 at 3.32 Å) [KSe₆ octahedron, angles 79 to 101°]", "K2": "6 Se (2 at 3.26, 2 at 3.28 and 2 at 3.29 Å) [KSe₆ octahedron, angles 78 to 101°]", "Ho": "6 Se (4 at 2.87 and 2 at 2.88 Å) [HoSe₆ octahedron]", "Bi": "6 Se at 2.95 Å [BiSe₆ octahedron, angles 85 to 93°]", "Se1": "1 Ho at 2.88 Å, 2 Bi at 2.95 Å and 3 K (2 at 3.28 and 1 at 3.32 Å)", "Se2": "1 Ho at 2.87 Å, 2 Bi at 2.95 Å and 3 K (2 at 3.26 and 1 at 3.29 Å)"}, "lowest_mixture_of_other_formulas": [{"formula": "KBiSe2", "space_group": "R-3m", "share_of_atoms": 0.667, "formation_energy_eV_per_atom": -0.928}, {"formula": "KHoSe2", "space_group": "R-3m", "share_of_atoms": 0.333, "formation_energy_eV_per_atom": -2.051, "structure_is_by_analogy": true}], "energy_above_that_mixture_meV_per_atom": 0}, "structure": {"cell": {"a": 7.331, "b": 12.695, "c": 7.957, "beta": 107.88}, "sites": [["K", "2a", 0, 0, 0], ["K", "4g", 0, 0.3298, 0], ["Ho", "2d", 0, 0.5, 0.5], ["Bi", "4h", 0, 0.1662, 0.5], ["Se", "4i", 0.2462, 0, 0.7129], ["Se", "8j", 0.2329, 0.3375, 0.7116]], "relaxed_in": "r²SCAN+rVV10", "before_relaxation": {"source": "a calculated one from the Alexandria database", "space_group": "C2/m", "cell": {"a": 7.425, "b": 12.859, "c": 8.096, "beta": 107.8}, "sites": [["K", "2a", 0, 0, 0], ["K", "4g", 0, 0.3297, 0], ["Ho", "2d", 0, 0.5, 0.5], ["Bi", "4h", 0, 0.1662, 0.5], ["Se", "4i", 0.2451, 0, 0.7096], ["Se", "8j", 0.2319, 0.3376, 0.7086]]}}, "notes_on_the_results": {"notes": ["Through its 6 Se, Ho shares edges with 6 Bi. Through its 6 Se, Bi shares edges with 3 Ho and 3 Bi. That count leaves out K.", "The formation energy is relative to bcc K, hcp Ho (with weak ferromagnetic 5d moments in r²SCAN+rVV10; another order or stacking of that metal may lie slightly lower), rhombohedral Bi and trigonal Se.", "Formation energies here have false steps from one lanthanide to the next. The energy above the hull mostly cancels these steps. These calculations overstate the lanthanides' contraction. In our r²SCAN tests against measured cells, insulators' volumes were typically 2% too large with Pr or Nd and 1 to 2% too small with Dy to Tm, against 0.5% too large with Y, La or Lu.", "No moments survive from a start with parallel spins.", "The band gap is indirect, from the zone-boundary point k = (0.5, 0.5, 0) to the zone-boundary point k = (0, 0, 0.5). The least direct gap lies at the zone-boundary point k = (0, 0, 0.5). Here k is in the reciprocal axes of the conventional cell.", "The earlier builds can't add it with PAW files that hold 4f electrons in the core. The two runs' gaps are 1.59 eV with the coupling and 2.19 eV without it, and the gap that is given adds that change to the ground state's own."], "on_the_method": {"known_error": "On compounds with a large volume per atom in our tests, it missed measured formation enthalpies by 0.06 eV per atom and volumes by 1.7% on average. Its competing phases and elements may have used any of our builds. Put on one zero, their energies agreed within 0.13 meV per atom in nine of ten, but about one magnetic run in fifty ended in another state."}}, "run_times": {"relaxation_and_ground_state": ["The learned potential PET-OMat, first guess at the structure, which DFT may not use (12 atoms): 13 s on 4 vCPUs (AMD EPYC).", "Our DFT code, r²SCAN+rVV10 single point (12 atoms, 3×3×3 k-mesh, spin-polarised): 24 s on 4 vCPUs (Intel Xeon).", "Our DFT code, r²SCAN+rVV10 single point (12 atoms, 5×5×5 k-mesh): 11 s on 16 vCPUs (Intel Xeon).", "Our DFT code, r²SCAN+rVV10 relaxation (12 atoms, 3×3×3 k-mesh, 5 steps): 9 s on 16 vCPUs (Intel Xeon).", "Our DFT code, r²SCAN+rVV10 single point with band energies, 2 runs (12 atoms, 24 k-points): 15 s (bands at 70 k-points) and 27 s (bands at 32 k-points) on 16 vCPUs (Intel Xeon).", "Our DFT code, r²SCAN+rVV10 single point with band energies (12 atoms, 3×3×3 k-mesh, bands at 9 k-points): 25 s on 4 vCPUs (Intel Xeon).", "Our DFT code, r²SCAN+rVV10+SOC single point with band energies (12 atoms, 3×3×3 k-mesh, bands at 9 k-points, with a search for the band edges over many further k-points): 2.3 min on 4 vCPUs (Intel Xeon).", "Together these used 30 vCPU-minutes."]}}